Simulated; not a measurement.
{"formula": "KAg11V4O16", "space_group": "Pbca", "property": "a calculation that gave no result", "of": "relaxed structure and ground state", "method": {"name": "vdW-DF2", "program": "VASP 6.6.1", "in_general": "The crystal is relaxed with density functional theory in VASP, a plane-wave PAW code, using vdW-DF2, a nonlocal van der Waals functional, with spin. DFT starts from a learned potential's guess (PET-MAD or PET-OMat) where that lies near the starting structure, and from the starting structure too where the guess goes far. A few collinear magnetic orders are tried wherever a moment survives, and the relaxation keeps the starting symmetry unless such an order lowers it. All this is at 0 K, for perfectly ordered crystals, without zero-point energy, spin–orbit coupling or a Hubbard U. VASP gives the energies, forces and stresses, and our own optimiser moves the atoms and the cell, with the stress corrected for the finite cutoff."}, "notes": ["Its times may leave out other runs that it had begun."], "structure": {"relaxed_in": null, "starting_structure": "a measured one from the Crystallography Open Database", "before_relaxation": {"space_group": "Pbca", "cell": {"a": 10.545, "b": 16.533, "c": 10.629}, "sites": [["K", "4a", 0, 0, 0], ["Ag", "4b", 0, 0, 0.5], ["Ag", "8c", 0.0185, 0.133, 0.2771], ["Ag", "8c", 0.0263, 0.632, 0.7862], ["Ag", "8c", 0.2149, 0.6259, 0.9903], ["Ag", "8c", 0.2156, 0.1233, 0.4781], ["Ag", "8c", 0.2449, 0.2462, 0.7547], ["V", "8c", 0.0012, 0.2316, 0.9866], ["V", "8c", 0.2405, 0.001, 0.7363], ["O", "8c", 0.0813, 0.6674, 0.421], ["O", "8c", 0.0836, 0.0002, 0.6836], ["O", "8c", 0.0892, 0.2055, 0.5844], ["O", "8c", 0.104, 0.1804, 0.8909], ["O", "8c", 0.104, 0.7136, 0.1089], ["O", "8c", 0.185, 0.0844, 0.1836], ["O", "8c", 0.1846, 0.5846, 0.6779], ["O", "8c", 0.2436, 0.0029, 0.8977]]}}, "notes_on_the_results": {"notes": ["It was stopped before it finished."]}, "run_times": {"this_calculation": ["The learned potential PET-OMat, first guess at the structure, which DFT may not use (128 atoms): 26 s on 4 vCPUs (AMD EPYC).", "VASP, vdW-DF2 single point, 2 runs (128 atoms, 4 k-points, spin-polarised, light settings): 95 min to 2.4 h each on 32 vCPUs.", "The learned potential PET-OMat, finite-difference Hessian to precondition DFT's relaxation, 2 runs (128 atoms): 29 to 54 s each on 4 vCPUs.", "VASP, vdW-DF2 relaxation, unfinished, 2 runs (128 atoms): 10 h (8 k-points) and 10 h (4 k-points) on 32 vCPUs (AMD EPYC).", "Together these used 768 vCPU-hours."]}}